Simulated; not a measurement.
{"formula": "WFeRh2", "space_group": "P4/mmm", "property": "relaxed structure and formation energy", "method": {"name": "r²SCAN", "program": "dft", "known_error": "On magnetic metals in our tests, it missed measured formation enthalpies by 0.08 eV per atom and volumes by 2% on average. Its competing phases and elements may have used any of our builds. Put on one zero, their energies agreed within 0.13 meV per atom in nine of ten, but about one magnetic run in fifty ended in another state."}, "notes": ["A learned potential took the relaxation's first steps, and DFT finished it. No distortion of lower symmetry was looked for, except any that an order of spins or orbitals brings, so the crystal may be unstable against one.", "The values with spin–orbit coupling rest on a further run, with no atom moved and the spins started along c. All the others leave it out.", "The hull is built from a list of measured and predicted phases of these elements, in the same method. Most of those were relaxed by a learned potential and then loosely by DFT, which in a few left the potential's cell as it was.", "In our tests the cohesive energies of 22 transition metals missed by 0.4 eV per atom on average, and a compound carries its elements' errors in proportion.", "The states at the Fermi level are averaged over about 0.1 eV.", "The formation energy is relative to bcc W, ferromagnetic bcc Fe and fcc Rh.", "Our list of phases has no other structure of this formula, so none was compared.", "r²SCAN puts the magnetic metals Cr, Fe and Co too low in energy beside many of their compounds, so one that has been made can seem unstable, most of all where that element is among its competing phases. In our tests, the formation energies of CoSb, Co₂P, Zr₂Co, HfCo₂, FeGe, FeSi and Cr₃Si lay about 0.1 to 0.2 eV per atom above measured ones, but those of Pt's alloys with Cr or Fe (CrPt₃, FePt, FePt₃ and Fe₃Pt) lay about as far below.", "r²SCAN can give a metal moments that are too large, or that the real one lacks, and can choose the wrong order."], "structure": {"cell": {"a": 3.834, "c": 3.731}, "sites": [["W", "1a", 0, 0, 0], ["Fe", "1c", 0.5, 0.5, 0], ["Rh", "2e", 0, 0.5, 0.5]], "relaxed_in": "r²SCAN", "before_relaxation": {"source": "a calculated one from the Alexandria database", "space_group": "P4/mmm", "cell": {"a": 3.839, "c": 3.777}, "sites": [["W", "1a", 0, 0, 0], ["Fe", "1c", 0.5, 0.5, 0], ["Rh", "2e", 0, 0.5, 0.5]]}}, "values": {"formation_energy_eV_per_atom": -0.111, "energy_above_hull_meV_per_atom": 112, "cohesive_energy_eV_per_atom": 5.99, "band_gap_eV": 0.0, "states_at_fermi_level_per_eV_per_atom": 0.4, "unenhanced_sommerfeld_coefficient_mJ_per_K2_per_mol_of_atoms": 0.95, "density_g_per_cm3": 13.48, "volume_Å3_per_atom": 13.72, "magnetic_order": "ferrimagnetic", "kind_of_order_is_decided_in_this_method": true, "net_moment_μB_per_formula_unit": 1.96, "formation_energy_with_spin_orbit_eV_per_atom": -0.106, "band_gap_with_spin_orbit_eV": 0.0, "states_at_fermi_level_with_spin_orbit_per_eV_per_atom": 0.42, "dimensions_of_bonding": 3, "is_polar": false, "nearest_neighbours_Å": {"Fe–Rh": 2.68, "W–Rh": 2.68}, "neighbours": {"W": "8 Rh at 2.68 Å and 4 Fe at 2.71 Å [cuboctahedron]", "Fe": "8 Rh at 2.68 Å and 4 W at 2.71 Å [cuboctahedron]", "Rh": "4 W at 2.68 Å, 4 Fe at 2.68 Å and 4 Rh at 2.71 Å [cuboctahedron]"}, "shortest_distances_of_other_pairs_Å": {"W–W": 3.73, "Fe–Fe": 3.73}, "lowest_mixture_of_other_formulas": [{"formula": "WRh2", "space_group": "Pnma", "share_of_atoms": 0.525, "formation_energy_eV_per_atom": -0.264, "structure_is_from": "Alexandria"}, {"formula": "Fe5Rh3", "space_group": "Cmmm", "share_of_atoms": 0.4, "formation_energy_eV_per_atom": -0.212, "structure_is_from": "Alexandria"}, {"formula": "W", "share_of_atoms": 0.075}], "energy_above_that_mixture_meV_per_atom": 112}, "run_times": {"relaxation_and_ground_state": ["The learned potential PET-OMat, first guess at the structure, which DFT may not use (4 atoms): 9 s on 4 vCPUs (AMD EPYC).", "r²SCAN single point, 2 runs (4 atoms, spin-polarised): 3 s (150 k-points) and 8 s (800 k-points, light settings) on 4 vCPUs (AMD EPYC).", "r²SCAN relaxation (4 atoms, 686 k-points, spin-polarised, 5 steps): 8 s on 4 vCPUs (AMD EPYC).", "r²SCAN relaxation, 2 runs (spin-polarised, 4 steps): 8 s (4 atoms, 3,744 k-points) and 8 s (8 atoms, 810 k-points) on 16 vCPUs (AMD EPYC).", "r²SCAN single point, 10 runs: from 3 s (4 atoms, 800 k-points, light settings) to 17 s (16 atoms, 200 k-points, spin-polarised, light settings) on 4 vCPUs (AMD EPYC), summing to 86 s.", "r²SCAN single point with band energies (4 atoms, 3,744 k-points, bands at 322 k-points, spin-polarised): 6 s on 16 vCPUs (AMD EPYC).", "r²SCAN single point with density of states (4 atoms, 2,662 k-points, spin-polarised): 13 s on 4 vCPUs (AMD EPYC).", "r²SCAN+SOC single point with density of states (4 atoms, 2,662 k-points): 11 s on 16 vCPUs (AMD EPYC).", "Together these used 17 vCPU-minutes."]}}